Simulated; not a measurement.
{"formula": "FrVI3", "space_group": "P6_3/mmc", "property": "electric field gradients and quadrupole couplings", "method": {"name": "r²SCAN+U+rVV10 (U = 1 eV on V)", "program": "dft", "known_error": "In our tests on 74 crystals, none a known magnet or with a U, 83 quadrupole couplings lay typically 10% from the measured ones, but small ones can be far off, and in four salts with nearly degenerate d orbitals Fe's Mössbauer splittings were mostly 1.6 to 3 times too large."}, "notes": ["The gradients are for atoms at rest. Vzz is the tensor's principal value of largest size. A coupling is the size of eQVzz/h, for the isotope's tabulated quadrupole moment Q (Stone, IAEA, INDC(NDS)-0833, 2021).", "Spin–orbit coupling is left out, which can move the gradients at and beside I. In our tests it moved some heavy elements' by next to nothing, and Bi's in Bi₂Se₃ by over half.", "We haven't compared a gradient at Fr with measurement, so the known error doesn't cover it.", "The gradients are those of the magnetic state, whose order, uneven filling of the orbitals or slight distortion can give a site a gradient or an asymmetry that the structure's symmetry forbids. Where it makes a site's atoms differ, the largest is given. An NQR line leaves out the hyperfine field of that order, which would split it.", "The remaining notes are on the crystal's structure and ground state.", "Nearly all the compounds of Fr from which the hull is built are copies of like elements' compounds, so a missing competing phase is likelier than usual.", "In our tests on five chlorides and bromides, the gap in r²SCAN with a U was up to 1.5 eV too narrow.", "r²SCAN+U+rVV10 can choose the wrong magnetic order, or give one to a crystal that really has none."], "structure": {"cell": {"a": 8.167, "c": 6.787}, "sites": [["Fr", "2c", "1/3", "2/3", 0.25], ["V", "2a", 0, 0, 0], ["I", "6h", 0.8369, 0.6738, 0.25]], "relaxed_in": "r²SCAN+U+rVV10 (U = 1 eV on V)", "starting_structure": "a guess, made by putting other elements into another crystal's structure, with its cell estimated from like compounds, by learned potentials and a fit to DFT's volumes"}, "values": {"sites": {"Fr": {"Vzz_1e21_V_per_m2": 6.54, "asymmetry": 0.0}, "V": {"Vzz_1e21_V_per_m2": -0.187, "asymmetry": 0.03, "isotope": "51V", "quadrupole_coupling_size_MHz": 0.235, "highest_NQR_line_MHz": 0.05}, "I": {"Vzz_1e21_V_per_m2": -19.6, "asymmetry": 0.61, "Vzz_axis": "at right angles to c", "isotope": "127I", "quadrupole_coupling_size_MHz": 326, "highest_NQR_line_MHz": 91.9}}}, "ground_state": {"method": "r²SCAN+U+rVV10", "program": "dft", "energy_above_hull_meV_per_atom": 0, "magnetic_order": "antiferromagnetic"}, "notes_on_the_results": {"notes": ["By Löwdin's projections, I's p orbital along the axis of Vzz holds 1.94 electrons, and the two across it 1.80 each on average. These counts move charge from anions to cations, so they compare only between sites with like neighbours, and to about 0.03 electron. In our tests an imbalance of under 0.2 electron followed the gradient poorly."]}, "run_times": {"this_property": ["r²SCAN+U+rVV10 single point with electric field gradients (20 atoms, 48 k-points, spin-polarised): 37 s on 16 vCPUs (AMD EPYC).", "r²SCAN+U+rVV10 single point (20 atoms, 48 k-points, spin-polarised): 48 s on 16 vCPUs (AMD EPYC).", "Together these used 23 vCPU-minutes."]}}